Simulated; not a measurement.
{"formula": "LaNiRhSnSb", "space_group": "P4/nmm", "property": "relaxed structure and formation energy", "method": {"name": "r²SCAN", "program": "dft", "known_error": "On compounds other than oxides and halides in our tests, it missed measured formation enthalpies by 0.06 eV per atom and volumes by 1.6% on average. Its competing phases and elements may have used any of our builds. Put on one zero, their energies agreed within 0.13 meV per atom in nine of ten, but about one magnetic run in fifty ended in another state."}, "notes": ["A learned potential took the relaxation's first steps, and DFT finished it. No distortion of lower symmetry was looked for, except any that an order of spins or orbitals brings, so the crystal may be unstable against one.", "The values with spin–orbit coupling rest on a further run, with no atom moved. All the others leave it out.", "The hull is built from a list of measured and predicted phases of these elements, in the same method. Most of those were relaxed by a learned potential and then loosely by DFT, which in a few left the potential's cell as it was.", "In our tests the cohesive energies of 22 transition metals missed by 0.4 eV per atom on average, and a compound carries its elements' errors in proportion.", "The states at the Fermi level are averaged over about 0.1 eV.", "Our list of phases has no other structure of this formula, so none was compared.", "r²SCAN puts grey tin, the reference for Sn, about 0.1 eV per atom too far below white tin, the metal (against the real difference in Mehl et al., arXiv:2010.07168). So a metal's formation energy can be about 0.1 eV too high for each Sn atom, as our fit to measured intermetallics also finds, with a wide scatter. That changes its energy above the hull only where elemental Sn is a competing phase."], "values": {"formation_energy_eV_per_atom": -0.749, "energy_above_hull_meV_per_atom": 67, "cohesive_energy_eV_per_atom": 4.72, "band_gap_eV": 0.0, "states_at_fermi_level_per_eV_per_atom": 0.72, "unenhanced_sommerfeld_coefficient_mJ_per_K2_per_mol_of_atoms": 1.7, "density_g_per_cm3": 8.57, "volume_Å3_per_atom": 20.96, "magnetic_order": "none", "formation_energy_with_spin_orbit_eV_per_atom": -0.748, "band_gap_with_spin_orbit_eV": 0.0, "states_at_fermi_level_with_spin_orbit_per_eV_per_atom": 0.72, "dimensions_of_bonding": 3, "is_polar": false, "nearest_neighbours_Å": {"Ni–Sb": 2.54, "Ni–Sn": 2.55, "Rh–Sn": 2.66, "La–Rh": 3.39}, "neighbours": {"La": "4 Rh at 3.39 Å, 4 Sn at 3.40 Å, 4 Sb at 3.43 Å and 5 Ni (4 at 3.51 and 1 at 3.73 Å) [1 more Sn at 3.91 Å]", "Ni": "4 Sb at 2.54 Å, 1 Sn at 2.55 Å and 5 La (4 at 3.51 and 1 at 3.73 Å)", "Rh": "4 Sn at 2.66 Å, 4 Rh at 3.21 Å and 4 La at 3.39 Å", "Sn": "1 Ni at 2.55 Å, 4 Rh at 2.66 Å and 4 La at 3.40 Å [1 more La at 3.91 Å]", "Sb": "4 Ni at 2.54 Å, 4 Sb at 3.21 Å and 4 La at 3.43 Å"}, "shortest_distances_of_other_pairs_Å": {"Ni–Ni": 3.95}, "lowest_mixture_of_other_formulas": [{"formula": "LaRh2SnSb", "space_group": "P4/nmm", "share_of_atoms": 0.5, "formation_energy_eV_per_atom": -0.91, "structure_is_from": "OQMD"}, {"formula": "Ni3Sn2", "space_group": "Pnma", "share_of_atoms": 0.25, "formation_energy_eV_per_atom": -0.215, "structure_is_from": "the Materials Project"}, {"formula": "LaSb", "space_group": "Fm-3m", "share_of_atoms": 0.2, "formation_energy_eV_per_atom": -1.534, "structure_is_from": "the Materials Project"}, {"formula": "Ni", "share_of_atoms": 0.05}], "energy_above_that_mixture_meV_per_atom": 67}, "structure": {"origin_choice": 2, "cell": {"a": 4.537, "c": 10.186}, "sites": [["La", "2c", 0.25, 0.25, 0.2474], ["Ni", "2c", 0.25, 0.25, 0.6131], ["Rh", "2a", 0.75, 0.25, 0], ["Sn", "2c", 0.25, 0.25, 0.8634], ["Sb", "2b", 0.75, 0.25, 0.5]], "relaxed_in": "r²SCAN", "before_relaxation": {"source": "a calculated one from the Open Quantum Materials Database", "space_group": "P4/nmm", "origin_choice": 2, "cell": {"a": 4.546, "c": 10.292}, "sites": [["La", "2c", 0.25, 0.25, 0.2472], ["Ni", "2c", 0.25, 0.25, 0.6163], ["Rh", "2a", 0.75, 0.25, 0], ["Sn", "2c", 0.25, 0.25, 0.8635], ["Sb", "2b", 0.75, 0.25, 0.5]]}}, "notes_on_the_results": {"notes": ["The formation energy is relative to double hcp La, ferromagnetic fcc Ni, fcc Rh, grey Sn and rhombohedral Sb.", "No lower state came from starting with parallel or opposed spins."]}, "run_times": {"relaxation_and_ground_state": ["The learned potential PET-OMat, first guess at the structure, which DFT may not use (10 atoms): 7 s on 4 vCPUs (Intel Xeon).", "r²SCAN single point, 14 runs (10 atoms): from 16 s (192 k-points, light settings) to 1.9 min (192 k-points, spin-polarised, light settings) on 4 vCPUs (Intel Xeon), summing to 11 min.", "r²SCAN single point, 4 runs (20 atoms, spin-polarised, light settings): from 14 s (98 k-points) to 22 s (96 k-points) on 16 vCPUs, summing to 70 s.", "r²SCAN relaxation (10 atoms, 192 k-points, 5 steps): 11 s on 16 vCPUs (Intel Xeon).", "r²SCAN single point with band energies (10 atoms, 216 k-points, bands at 121 k-points): 13 s on 16 vCPUs (Intel Xeon).", "r²SCAN single point with density of states (10 atoms, 147 k-points, 1,176-point k-mesh for the density of states): 17 s on 16 vCPUs (Intel Xeon).", "r²SCAN+SOC single point with density of states (10 atoms, 147 k-points, 1,176-point k-mesh for the density of states): 23 s on 16 vCPUs (AMD EPYC).", "Together these used 80 vCPU-minutes."]}}